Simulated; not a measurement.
{"formula": "MnCuAu2", "space_group": "I4/mmm", "property": "plasma frequency and Fermi velocity", "method": {"name": "r²SCAN", "program": "The DFT code and BoltzTraP2 26.3.1", "known_error": "In our tests on 28 metals, its plasma frequencies missed the measured ones by 13% in the median and were mostly too high, most of all in the magnets Fe and FeSn, at 1.7 and 2.6 times the measured."}, "notes": ["BoltzTraP2 interpolated the bands from 3554 irreducible k-points. The sums over the Fermi surface are at 300 K, without spin–orbit coupling, averaged over magnetic domains. The plasma frequency is Drude's, unscreened. All electrons are taken to have one mean free path λ, which isn't calculated. Correlations that make electrons heavier are left out.", "These are the figures of the magnetic order that is given, and can change much with that order.", "The remaining notes are on the crystal's structure and ground state.", "A non-collinear magnetic order, of which none was calculated, may be lower.", "r²SCAN can give a metal moments that are too large, or that the real one lacks, and can choose the wrong order."], "caution": "The crystal's structure or ground state is in some doubt; see the notes after the results.", "values": {"plasma_frequency_eV": 6.22, "rms_fermi_velocity_1e5_m_per_s": 8.61, "resistivity_times_mean_free_path_1e-16_ohm_m2": 11.3, "lowest_plasma_frequency_eV": 6.11, "highest_plasma_frequency_eV": 6.27, "resistivity_times_mean_free_path_along_best_axis_1e-16_ohm_m2": 11.1, "resistivity_times_mean_free_path_along_worst_axis_1e-16_ohm_m2": 11.6}, "structure": {"cell": {"a": 4.164, "c": 7.151}, "sites": [["Mn", "2a", 0, 0, 0], ["Cu", "2b", 0, 0, 0.5], ["Au", "4d", 0, 0.5, 0.25]], "relaxed_in": "r²SCAN", "starting_structure": "a calculated one from the Alexandria database"}, "ground_state": {"method": "r²SCAN", "program": "dft", "energy_above_hull_meV_per_atom": 34, "magnetic_order": "antiferromagnetic"}, "notes_on_the_results": {"notes": ["The plasma frequency is 6.27 eV in the ab plane and 6.11 along c, with a root mean square of 6.22. On their own k-mesh, these sums have 0.31 states per eV and atom at the Fermi level.", "The resistivity times λ is 11.1 × 10⁻¹⁶ Ω m² in the ab plane and 11.6 along c, with a harmonic mean of 11.3.", "The remaining notes are on the crystal's structure and ground state.", "In its magnetic order, a distortion strains the crystal by up to 0.4%, which is averaged out in the structure that is given."]}, "run_times": {"this_property": ["r²SCAN single point with band energies, 15 runs (8 atoms, 1,728 k-points, spin-polarised): from 36 s (bands at 507 k-points) to 1.8 min (bands at 457 k-points) on 16 vCPUs, summing to 18 min.", "BoltzTraP2, band interpolation and Boltzmann transport, 3 runs (8 atoms, 12 bands): from 19 s (457 irreducible k-points) to 23 s (1,214 irreducible k-points) on 4 vCPUs (AMD EPYC), summing to 62 s.", "BoltzTraP2, band interpolation and Boltzmann transport (8 atoms, 12 bands, 3,554 irreducible k-points): 50 s on 32 vCPUs (AMD EPYC).", "Together these used 5.3 vCPU-hours."]}}